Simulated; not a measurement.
{"formula": "Rb3Br2Cl", "space_group": "P-3m1", "property": "relaxed structure and formation energy", "method": {"name": "r²SCAN+rVV10", "program": "dft"}, "notes": ["A learned potential took the relaxation's first steps, and DFT finished it. No distortion of lower symmetry was looked for, except any that an order of spins or orbitals brings, so the crystal may be unstable against one.", "The hull is built from a list of measured and predicted phases of these elements, in the same method. Most of those were relaxed by a learned potential and then loosely by DFT, which in a few left the potential's cell as it was.", "A label such as Rb1 counts that element's sites, in the structure's order.", "The formation energy is relative to bcc Rb, solid Br₂ and Cl₂ molecules.", "The gap of a halide in r²SCAN+rVV10 is typically 25 to 35% too narrow, by our tests."], "values": {"formation_energy_eV_per_atom": -2.078, "energy_above_hull_meV_per_atom": 6, "cohesive_energy_eV_per_atom": 3.21, "band_gap_eV": 4.95, "gap_is_direct": true, "least_direct_gap_eV": 4.95, "density_g_per_cm3": 3.26, "volume_Å3_per_atom": 38.36, "magnetic_order": "none", "dimensions_of_bonding": 3, "is_polar": false, "nearest_neighbours_Å": {"Rb–Cl": 3.3, "Rb–Br": 3.41}, "neighbours": {"Rb1": "6 Br at 3.41 Å [RbBr₆ octahedron]", "Rb2": "3 Cl at 3.30 Å and 3 Br at 3.41 Å [RbCl₃Br₃ octahedron]", "Br": "6 Rb at 3.41 Å", "Cl": "6 Rb at 3.30 Å"}, "lowest_mixture_of_other_formulas": [{"formula": "RbBr", "space_group": "Pm-3m", "share_of_atoms": 0.667, "formation_energy_eV_per_atom": -1.985, "structure_is_from": "the Materials Project"}, {"formula": "RbCl", "space_group": "Pm-3m", "share_of_atoms": 0.333, "formation_energy_eV_per_atom": -2.282, "structure_is_from": "the Materials Project"}], "energy_above_that_mixture_meV_per_atom": 6}, "structure": {"cell": {"a": 4.769, "c": 11.686}, "sites": [["Rb", "1a", 0, 0, 0], ["Rb", "2d", "1/3", "2/3", 0.3443], ["Br", "2d", "1/3", "2/3", 0.8277], ["Cl", "1b", 0, 0, 0.5]], "relaxed_in": "r²SCAN+rVV10", "before_relaxation": {"source": "a calculated one from the Open Quantum Materials Database", "space_group": "P-3m1", "cell": {"a": 4.845, "c": 12.081}, "sites": [["Rb", "1a", 0, 0, 0], ["Rb", "2d", "1/3", "2/3", 0.3428], ["Br", "2d", "1/3", "2/3", 0.8287], ["Cl", "1b", 0, 0, 0.5]]}}, "notes_on_the_results": {"notes": ["The RbBr in the mixture lies 3 meV per atom below its usual form, which is in space group Fm-3m (COD 9009737).", "The RbCl in the mixture lies 5 meV per atom below its usual form, which is in space group Fm-3m (COD 9009736).", "Another structure of this formula, one from the Materials Project in space group I4/mmm, lies 5 meV per atom above the crystal, which counts as a tie, and its volume is about 2% larger.", "No moments survive from a start with parallel spins.", "The band gap is direct, at Γ."], "on_the_method": {"known_error": "On compounds with a large volume per atom in our tests, it missed measured formation enthalpies by 0.06 eV per atom and volumes by 1.7% on average. Its competing phases and elements may have used any of our builds. Put on one zero, their energies agreed within 0.13 meV per atom in nine of ten, but about one magnetic run in fifty ended in another state."}}, "run_times": {"relaxation_and_ground_state": ["The learned potential PET-MAD, first guess at the structure, which DFT may not use (6 atoms): 11 s on 4 vCPUs (AMD EPYC).", "r²SCAN+rVV10 single point (6 atoms, 50 k-points, spin-polarised): 9 s on 4 vCPUs (Intel Xeon).", "r²SCAN+rVV10 relaxation (6 atoms, 50 k-points, 7 steps): 9 s on 4 vCPUs (Intel Xeon).", "r²SCAN+rVV10 relaxation (6 atoms, 243 k-points, 2 steps): 5 s on 16 vCPUs (Intel Xeon).", "r²SCAN+rVV10 single point with band energies, 2 runs (6 atoms, 50 k-points): 4 s (bands at 3 k-points) and 18 s (bands at 51 k-points) on 4 vCPUs (Intel Xeon).", "Together these used 4.7 vCPU-minutes."]}}